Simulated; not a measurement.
{"formula": "K", "space_group": "Im-3m", "property": "the elastic constants, and the bulk, shear and Young's moduli", "method": {"name": "small strains, starting from the crystal as relaxed in rev-vdW-DF2", "program": "VASP 6.6.1", "run_in": "rev-vdW-DF2", "as_run": ["VASP strained the relaxed crystal, in rev-vdW-DF2."], "in_general": "The cell is strained slightly along each independent direction, its atoms are relaxed, and the elastic constants are read from the stresses, in the ground state's own method and magnetic order. The moduli are Hill's means for a dense polycrystal at 0 K. They say how a perfect crystal gives at first, and nothing of when it yields or breaks. Our DFT code, VASP or ABINIT gives the forces and stresses, and our own scripts fit the constants to them. Outside our DFT code they also relax the atoms, and they correct VASP's stress for its cutoff."}, "notes": ["VASP strained the relaxed crystal, in rev-vdW-DF2."], "caution": "Some of these results are doubtful; see the notes after them.", "values": {"bulk_modulus_in_GPa": 3.8, "shear_modulus_in_GPa": 1.3, "Young's_modulus_in_GPa": 3.5}, "structure": {"cell": {"a": 5.2}, "sites": [["K", "2a", 0, 0, 0]], "relaxed_in": "rev-vdW-DF2", "starting_structure": "a measured one from the Crystallography Open Database"}, "notes_on_the_results": {"notes": ["Elastic constants in GPa (atoms relaxed under strains of about 2%): C₁₁ = 4.3, C₁₂ = 3.6, C₄₄ = 2.8.", "A polycrystal, by Hill's mean: bulk modulus 3.8 GPa, shear modulus 1.3 GPa, Young's modulus 3.5 GPa, Poisson's ratio 0.35. The crystal is so anisotropic that the mean is only a rough guide, since Reuss's and Voigt's bounds put the shear modulus between 0.7 and 1.8 GPa."]}, "run_times": {"this_calculation": ["The learned potential PET-OMat, finite-difference Hessian to precondition DFT's relaxation, 2 runs (1 atom): 1 s each on 4 vCPUs (AMD EPYC).", "VASP, rev-vdW-DF2 relaxation in a fixed cell for the elastic constants, 2 runs (1 atom, 18×18×18 k-mesh, 1 step): 2.9 to 3.9 min each on 4 vCPUs (AMD EPYC).", "Together these used 28 vCPU-minutes."]}}